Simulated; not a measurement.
{"formula": "BeSe2O5", "space_group": "P-1", "property": "relaxed structure and formation energy", "method": {"name": "r²SCAN+rVV10", "program": "dft", "known_error": "On crystals of molecules or chains in our tests, it missed measured formation enthalpies by 0.07 eV per atom and volumes by 3% on average. Its competing phases and elements may have used any of our builds. Put on one zero, their energies agreed within 0.13 meV per atom in nine of ten, but about one magnetic run in fifty ended in another state."}, "notes": ["The hull is built from a list of measured and predicted phases of these elements, in the same method. Most of those were relaxed by a learned potential and then loosely by DFT, which in a few left the potential's cell as it was.", "A label such as Se1 counts that element's sites, in the structure's order.", "The formation energy is relative to hcp Be, trigonal Se and O₂ molecules.", "The gap in r²SCAN+rVV10 is typically 20 to 30% too narrow, by our tests."], "caution": "Some of these results are doubtful; see the notes after them.", "values": {"formation_energy_eV_per_atom": -1.331, "energy_above_hull_meV_per_atom": 0, "cohesive_energy_eV_per_atom": 4.27, "band_gap_eV": 3.74, "gap_is_direct": false, "least_direct_gap_eV": 3.79, "density_g_per_cm3": 3.78, "volume_Å3_per_atom": 13.57, "magnetic_order": "none", "dimensions_of_bonding": 1, "is_polar": false, "nearest_neighbours_Å": {"Be–O": 1.62, "Se–O": 1.66}, "neighbours": {"Be": "4 O (2 at 1.62, 1 at 1.63 and 1 at 1.64 Å) [BeO₄ tetrahedron, angles 106 to 114°]", "Se1 and Se2": "3 O at 1.66 to 1.83 Å [SeO₃ trigonal pyramid]", "O1, O3, O4 and O5": "1 Be at 1.62 to 1.64 Å and 1 Se at 1.66 to 1.68 Å", "O2": "2 Se at 1.82 and 1.83 Å (125° apart)"}, "shortest_distances_of_other_pairs_Å": {"Be–Be": 3.78}, "lowest_mixture_of_other_formulas": [{"formula": "BeSeO3", "space_group": "Pbca", "share_of_atoms": 0.625, "formation_energy_eV_per_atom": -1.676, "structure_is_by_analogy": true}, {"formula": "SeO2", "space_group": "P4_2/mbc", "share_of_atoms": 0.375, "formation_energy_eV_per_atom": -0.753, "structure_is_from": "the Materials Project"}], "energy_above_that_mixture_meV_per_atom": -1}, "structure": {"cell": {"a": 5.378, "b": 6.822, "c": 7.431, "alpha": 110.81, "beta": 104.21, "gamma": 110.23}, "sites": [["Be", "2i", 0.1353, 0.3597, 0.1523], ["Se", "2i", 0.1105, 0.3286, 0.7353], ["Se", "2i", 0.3979, 0.0611, 0.2266], ["O", "2i", 0.1246, 0.573, 0.3356], ["O", "2i", 0.1447, 0.9767, 0.3447], ["O", "2i", 0.1825, 0.876, 0.9665], ["O", "2i", 0.2316, 0.4573, 0.9983], ["O", "2i", 0.3997, 0.317, 0.2651]], "relaxed_in": "r²SCAN+rVV10", "before_relaxation": {"source": "a guess, made by putting other elements into another crystal's structure, and relaxing or resizing it with learned potentials", "space_group": "P-1", "cell": {"a": 5.583, "b": 7.067, "c": 7.591, "alpha": 110.02, "beta": 102.49, "gamma": 109.21}, "sites": [["Be", "2i", 0.0737, 0.3195, 0.1375], ["Se", "2i", 0.1258, 0.3317, 0.7512], ["Se", "2i", 0.3802, 0.0753, 0.2427], ["O", "2i", 0.0138, 0.5065, 0.2927], ["O", "2i", 0.1835, 0.9315, 0.36], ["O", "2i", 0.2119, 0.9059, 0.9952], ["O", "2i", 0.2155, 0.41, 0.999], ["O", "2i", 0.2948, 0.2864, 0.2877]]}}, "notes_on_the_results": {"notes": ["DFT reaches this structure both by itself and after a learned potential has taken the relaxation's first steps. No distortion of lower symmetry was looked for, except any that an order of spins or orbitals brings, so the crystal may be unstable against one.", "The crystal's relaxation moved far from the starting structure.", "Through its 4 O, Be shares corners with 4 Se. Through its 3 O, each Se shares corners with 2 Be and 1 Se (Se–O–Se 125°).", "The strongest bonds, judged by their lengths, form chains, and the shortest contact between those is O–O at 2.73 Å.", "No moments survive from a start with parallel spins.", "The band gap is indirect, from a point near k = (0.33, 0.14, −0.75) to a point near k = (0.35, 0.15, −0.21). The least direct gap lies at a point near k = (0.36, 0.13, −0.21). Here k is in the reciprocal axes of the conventional cell."]}, "run_times": {"relaxation_and_ground_state": ["The learned potential PET-MAD, first guess at the structure, which DFT may not use (16 atoms): 20 s on 4 vCPUs (AMD EPYC).", "r²SCAN+rVV10 single point, 2 runs (16 atoms, spin-polarised): 3 s (36 k-points) and 4 s (48 k-points) on 16 vCPUs (AMD EPYC).", "r²SCAN+rVV10 relaxation, 4 runs (16 atoms): from 8 s (48 k-points, 10 steps) to 28 s (36 k-points, 9 steps) on 16 vCPUs, summing to 70 s.", "r²SCAN+rVV10 single point with band energies, 3 runs (16 atoms, 48 k-points): from 4 s (bands at 30 k-points) to 7 s (bands at 156 k-points) on 16 vCPUs, summing to 17 s.", "Together these used 26 vCPU-minutes."]}}